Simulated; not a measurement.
{"formula": "SrUZrS6", "space_group": "P-31c", "property": "Bader charges", "method": {"name": "r²SCAN+rVV10, with Bader's analysis of the density", "program": "our DFT code", "known_error": "In our tests on over 100 crystals, our DFT code's and VASP's mean charges of an element differed by 0.01 e in the median, and by about 0.3 e at most, in perchlorates, where our DFT code's match a calculation with all the electrons."}, "notes": ["A Bader charge is not an oxidation state: in a salt it's usually smaller, and in an alloy it also counts how the atoms share the space.", "Our own script averages the atoms' charges, and gives any maximum of the density on a bond between two like atoms of a non-metal or metalloid to those atoms.", "The values leave out spin–orbit coupling.", "The remaining notes are on the crystal's structure and ground state.", "The gap in r²SCAN+rVV10 is typically 20 to 30% too narrow, by our tests.", "With spin–orbit coupling a gap in r²SCAN+rVV10 is usually too narrow, so it needn't be nearer the real one than the gap without."], "structure": {"cell": {"a": 6.626, "c": 12.495}, "sites": [["Sr", "2b", 0, 0, 0], ["U", "2c", "1/3", "2/3", 0.25], ["Zr", "2d", "2/3", "1/3", 0.25], ["S", "12i", 0.0012, 0.3764, 0.1324]], "relaxed_in": "r²SCAN+rVV10", "starting_structure": "a calculated one from the Alexandria database"}, "values": {"mean_charges_e": {"Sr": 1.6, "U": 2.2, "Zr": 2.2, "S": -1.0}, "mean_basin_volumes_Å3": {"Sr": 19.7, "U": 17.3, "Zr": 12.5, "S": 31.3}}, "ground_state": {"method": "r²SCAN+rVV10", "program": "our DFT code", "energy_above_hull_meV_per_atom": 108, "magnetic_order": "none"}, "run_times": {"this_property": ["Our DFT code, r²SCAN+rVV10 single point with Bader charges (18 atoms, 108 k-points): 18 s on 16 vCPUs (Intel Xeon)."]}}